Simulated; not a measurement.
{"series": "on hydroxylated hexagonal La₂O₃(0001), with 10.0 OH per nm²: ZrCl₄ loses one Cl after another, the first as it arrives from the gas", "what_changes": "the number of ligands already lost", "about": "These values are gathered from the members' own records, and the series may have further members that aren't given here. A pair of members is compared in the methods that have both. The methods disagree on it if two put it in opposite orders, each by more than any stated margin, and it's otherwise too close to tell if one is within that margin. Signs are counted likewise. A percentage is null where the mean size is within the margin. Agreement between methods doesn't show that they're right.", "quantities": [{"quantity": "the barrier from the lowest earlier minimum on the surface to the saddle, in eV"}, {"quantity": "the largest rise on the whole way from the reactants to the products, any desorption included, in eV", "methods_and_checks": ["Plane-wave PAW DFT on slabs in the DFT code, with no zero-point terms. A learned potential proposed the structures, r²SCAN+rVV10 converged them, and any other method is a single point on those. This sort of step missed our check against measurements. Against 4 measured apparent activation energies, of silanes with silica's OH and of water with Al–CH₃, with zero-point terms added, r²SCAN+rVV10 was off by 0.27 eV on average (31% of their mean size), and too low in 2. On the same structures the error was 0.26 eV (30%) in HSE06-D3(BJ), 0.28 eV (33%) in rev-vdW-DF2, 0.48 eV (56%) in RPBE. Of 5 differences over 0.3 eV between those cases, r²SCAN+rVV10 had the right sign in 3, and was off by 0.45 eV (55%) on average. One reference was measured in supercritical CO₂, and one is our slope through two measured rates. No barrier of a metal precursor, or on a nitride, was checked. As a rough test of energies, one molecule's ligand exchanges in r²SCAN+rVV10 released this share of a whole cycle's measured heat, which includes the film's condensation: 72% for Al₂O₃. RPBE has no dispersion term, so can put a state that dispersion binds, as it does a large adsorbed molecule, far too high. The methods' agreement is therefore also counted without it."], "members": [{"member": "0", "note": "Its own record lists a doubt. Its barrier is out of a deeper well, in which a ligand has passed to the surface. ", "r²SCAN+rVV10": 1.46, "HSE06-D3(BJ)": 1.56, "rev-vdW-DF2": 1.3, "RPBE": 0.84, "ωB97M-V": 1.4}, {"member": "1", "note": "Its own record lists a doubt. Its step draws two distant sites together, and its energies may be far lower at a closer pair. Its largest rise ends at a product far above its lowest.", "r²SCAN+rVV10": 2.41, "HSE06-D3(BJ)": 2.4, "rev-vdW-DF2": 2.13, "RPBE": 1.61, "ωB97M-V": 2.46}], "agreement": {"margin": 0.03, "all methods but RPBE": {"on_each_member's_sign": {"agree": 2, "disagree": 0}, "on_each_pair's_order": {"agree": 1, "disagree": 0}}, "all methods": {"on_each_member's_sign": {"agree": 2, "disagree": 0}, "on_each_pair's_order": {"agree": 1, "disagree": 0}}, "HSE06-D3(BJ) against r²SCAN+rVV10": {"on_each_member's_sign": {"agree": 2, "disagree": 0}, "on_each_pair's_order": {"agree": 1, "disagree": 0}, "mean_difference": 0.045, "mean_absolute_difference_as_percent_of_the_mean_size": 2.8, "mean_absolute_difference_in_changes_between_members_as_percent_of_their_mean_size": 11.6}, "rev-vdW-DF2 against r²SCAN+rVV10": {"on_each_member's_sign": {"agree": 2, "disagree": 0}, "on_each_pair's_order": {"agree": 1, "disagree": 0}, "mean_difference": -0.22, "mean_absolute_difference_as_percent_of_the_mean_size": 11.4, "mean_absolute_difference_in_changes_between_members_as_percent_of_their_mean_size": 12.6}, "ωB97M-V against r²SCAN+rVV10": {"on_each_member's_sign": {"agree": 2, "disagree": 0}, "on_each_pair's_order": {"agree": 1, "disagree": 0}, "mean_difference": -0.005, "mean_absolute_difference_as_percent_of_the_mean_size": 2.8, "mean_absolute_difference_in_changes_between_members_as_percent_of_their_mean_size": 11.6}, "RPBE against r²SCAN+rVV10": {"on_each_member's_sign": {"agree": 2, "disagree": 0}, "on_each_pair's_order": {"agree": 1, "disagree": 0}, "mean_difference": -0.71, "mean_absolute_difference_as_percent_of_the_mean_size": 36.7, "mean_absolute_difference_in_changes_between_members_as_percent_of_their_mean_size": 18.9}}}, {"quantity": "the reaction energy, in eV", "methods_and_checks": ["Plane-wave PAW DFT on slabs in the DFT code, with no zero-point terms. A learned potential proposed the structures, r²SCAN+rVV10 converged them, and any other method is a single point on those. This sort of step missed our check against measurements. Against 4 measured apparent activation energies, of silanes with silica's OH and of water with Al–CH₃, with zero-point terms added, r²SCAN+rVV10 was off by 0.27 eV on average (31% of their mean size), and too low in 2. On the same structures the error was 0.26 eV (30%) in HSE06-D3(BJ), 0.28 eV (33%) in rev-vdW-DF2, 0.48 eV (56%) in RPBE. Of 5 differences over 0.3 eV between those cases, r²SCAN+rVV10 had the right sign in 3, and was off by 0.45 eV (55%) on average. One reference was measured in supercritical CO₂, and one is our slope through two measured rates. No barrier of a metal precursor, or on a nitride, was checked. As a rough test of energies, one molecule's ligand exchanges in r²SCAN+rVV10 released this share of a whole cycle's measured heat, which includes the film's condensation: 72% for Al₂O₃. RPBE has no dispersion term, so can put a state that dispersion binds, as it does a large adsorbed molecule, far too high. The methods' agreement is therefore also counted without it."], "members": [{"member": "0", "note": "Its own record lists a doubt. Its barrier is out of a deeper well, in which a ligand has passed to the surface. ", "r²SCAN+rVV10": -2.73, "HSE06-D3(BJ)": -3.08, "rev-vdW-DF2": -2.41, "RPBE": -1.28, "ωB97M-V": -2.88}, {"member": "1", "note": "Its own record lists a doubt. Its step draws two distant sites together, and its energies may be far lower at a closer pair. Its largest rise ends at a product far above its lowest.", "r²SCAN+rVV10": 1.84, "HSE06-D3(BJ)": 1.8, "rev-vdW-DF2": 1.64, "RPBE": 1.2, "ωB97M-V": 1.87}], "agreement": {"margin": 0.03, "all methods but RPBE": {"on_each_member's_sign": {"agree": 2, "disagree": 0}, "on_each_pair's_order": {"agree": 1, "disagree": 0}}, "all methods": {"on_each_member's_sign": {"agree": 2, "disagree": 0}, "on_each_pair's_order": {"agree": 1, "disagree": 0}}, "HSE06-D3(BJ) against r²SCAN+rVV10": {"on_each_member's_sign": {"agree": 2, "disagree": 0}, "on_each_pair's_order": {"agree": 1, "disagree": 0}, "mean_difference": -0.195, "mean_absolute_difference_as_percent_of_the_mean_size": 8.5, "mean_absolute_difference_in_changes_between_members_as_percent_of_their_mean_size": 6.8}, "rev-vdW-DF2 against r²SCAN+rVV10": {"on_each_member's_sign": {"agree": 2, "disagree": 0}, "on_each_pair's_order": {"agree": 1, "disagree": 0}, "mean_difference": 0.06, "mean_absolute_difference_as_percent_of_the_mean_size": 11.4, "mean_absolute_difference_in_changes_between_members_as_percent_of_their_mean_size": 11.4}, "ωB97M-V against r²SCAN+rVV10": {"on_each_member's_sign": {"agree": 2, "disagree": 0}, "on_each_pair's_order": {"agree": 1, "disagree": 0}, "mean_difference": -0.06, "mean_absolute_difference_as_percent_of_the_mean_size": 3.9, "mean_absolute_difference_in_changes_between_members_as_percent_of_their_mean_size": 3.9}, "RPBE against r²SCAN+rVV10": {"on_each_member's_sign": {"agree": 2, "disagree": 0}, "on_each_pair's_order": {"agree": 1, "disagree": 0}, "mean_difference": 0.405, "mean_absolute_difference_as_percent_of_the_mean_size": 45.7, "mean_absolute_difference_in_changes_between_members_as_percent_of_their_mean_size": 45.7}}}]}